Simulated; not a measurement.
{"formula": "SrYAgTe2S", "space_group": "Cmcm", "property": "Seebeck coefficient against doping and temperature", "of": {"carriers": "holes"}, "method": {"name": "Boltzmann equation at a constant relaxation time, on HSE06's bands with spin–orbit coupling, as our own script fitted them to its levels and r²SCAN's", "program": "The DFT code and BoltzTraP2 26.3.1", "known_error": "In our only tests with gaps over 1 eV in r²SCAN, on three oxides and TiCoSb, whose gaps reach 2.2 eV, it fell short of all 14 measured coefficients, typically by a third. Our checks add no k-points between the lines that a note describes, so a value can occasionally be off by several times what they show, above all where many bands cross near an edge, as in a supercell."}, "notes": ["Each mass is that of one parabolic band with as many holes and the same conductivity or Seebeck coefficient.", "While one sign of carrier conducts, the coefficient depends on how the relaxation time changes with energy, and not on its length. The second set of values has scattering in proportion to the density of states, which in doped crystals missed measurements by more, nearly always falling short, and sometimes had the wrong sign.", "The highest power factor is sought among the dopings of 10¹⁷ to 10²¹ per cm³ that give the coefficient the carriers' own sign, and leave the Fermi level within 0.5 eV of the gap.", "Doping only moves the Fermi level in the static crystal's bands, which is crude at 10²¹ per cm³. Phonon drag and polarons are left out, and whether the crystal can be so doped or so heated isn't calculated.", "The remaining notes are on the crystal's structure and ground state.", "r²SCAN+rVV10 puts Cu's and Ag's filled d levels too high, so such a compound's gap is typically 0.6 to 1.1 eV too narrow, and can close.", "With spin–orbit coupling a gap in r²SCAN+rVV10 is usually too narrow, so it needn't be nearer the real one than the gap without."], "caution": "Some of these results are doubtful; see the notes after them.", "values": {"net_doping_per_cm3": [1e+18, 1e+19, 1e+20, 1e+21], "seebeck_coefficient_microvolt_per_K": {"300 K": [433, 251, 122, 22], "600 K": [561, 366, 185, 47], "900 K": [617, 419, 228, 75]}, "seebeck_coefficient_with_scattering_by_density_of_states_microvolt_per_K": {"300 K": [334, 152, 66, -1], "600 K": [466, 274, 124, 3], "900 K": [539, 343, 166, 15]}, "seebeck_coefficient_by_axis_microvolt_per_K": {"a": {"300 K": [432, 251, 125, 19], "600 K": [562, 367, 186, 40], "900 K": [615, 418, 226, 65]}, "b": {"300 K": [451, 267, 124, 25], "600 K": [570, 374, 188, 51], "900 K": [622, 425, 232, 77]}, "c": {"300 K": [373, 187, 56, 49], "600 K": [485, 291, 126, 119], "900 K": [577, 383, 214, 193]}}, "conductivity_over_relaxation_time_1e18_per_ohm_m_s": {"300 K": [0.06, 0.57, 5.2, 36], "600 K": [0.052, 0.52, 4.9, 35], "900 K": [0.047, 0.47, 4.5, 33]}, "conductivity_over_relaxation_time_by_axis_1e18_per_ohm_m_s": {"a": {"300 K": [0.1, 0.96, 8.7, 59], "600 K": [0.088, 0.87, 8.4, 57], "900 K": [0.079, 0.79, 7.6, 52]}, "b": {"300 K": [0.062, 0.62, 6.2, 46], "600 K": [0.06, 0.6, 5.9, 44], "900 K": [0.056, 0.56, 5.5, 41]}, "c": {"300 K": [0.017, 0.15, 0.66, 2.8], "600 K": [0.0083, 0.078, 0.52, 3.1], "900 K": [0.0056, 0.054, 0.45, 3.9]}}, "undoped_seebeck_coefficient_microvolt_per_K": {"600 K": 4, "900 K": -11}, "undoped_seebeck_coefficient_with_scattering_by_density_of_states_microvolt_per_K": {"600 K": -287, "900 K": -260}, "undoped_seebeck_coefficient_by_axis_microvolt_per_K": {"a": {"600 K": 24, "900 K": -20}, "b": {"600 K": 234, "900 K": 195}, "c": {"600 K": -747, "900 K": -608}}, "undoped_conductivity_over_relaxation_time_1e18_per_ohm_m_s": {"600 K": 5.3e-06, "900 K": 0.0009}, "undoped_conductivity_over_relaxation_time_by_axis_1e18_per_ohm_m_s": {"a": {"600 K": 8.8e-06, "900 K": 0.0015}, "b": {"600 K": 5.3e-06, "900 K": 0.0009}, "c": {"600 K": 1.9e-06, "900 K": 0.00029}}, "undoped_carriers_of_each_sign_per_cm3": {"600 K": 50000000000000.0, "900 K": 9200000000000000.0}, "fermi_level_below_the_valence_band_top_eV": {"300 K": [-0.06, 0.01, 0.11, 0.39], "600 K": [-0.19, -0.07, 0.08, 0.37], "900 K": [-0.35, -0.17, 0.03, 0.35]}, "conductivity_mass_in_electron_masses": {"300 K": [0.47, 0.49, 0.54, 0.79], "600 K": [0.54, 0.55, 0.57, 0.81], "900 K": [0.6, 0.6, 0.62, 0.86]}, "seebeck_mass_in_electron_masses": {"300 K": [0.63, 0.69, 0.99, 0.74], "600 K": [0.85, 0.86, 0.9, 0.79], "900 K": [0.87, 0.87, 0.87, 0.86]}, "highest_power_factor_over_relaxation_time_1e10_W_per_m_K2_s": {"300 K": 7.8, "600 K": 17, "900 K": 26}, "doping_at_that_power_factor_per_cm3": {"300 K": 1e+20, "600 K": 2e+20, "900 K": 2e+20}, "seebeck_coefficient_at_that_power_factor_microvolt_per_K": {"300 K": 111, "600 K": 154, "900 K": 162}, "gap_of_these_bands_eV": 1.39}, "structure": {"cell": {"a": 4.334, "b": 14.421, "c": 10.567}, "sites": [["Ag", "4c", 0, 0.4815, 0.25], ["Sr", "4c", 0, 0.7283, 0.25], ["Y", "4a", 0, 0, 0], ["Te", "8f", 0, 0.353, 0.0559], ["S", "4c", 0, 0.0768, 0.25]], "relaxed_in": "r²SCAN+rVV10", "starting_structure": "a calculated one from the Open Quantum Materials Database"}, "ground_state": {"method": "r²SCAN+rVV10", "program": "dft", "energy_above_hull_meV_per_atom": 55, "magnetic_order": "none"}, "notes_on_the_results": {"notes": ["The bands are r²SCAN's, corrected by a fit to HSE06's own levels at 36 k-points. Near the edges the fit misses a point that is left out of it by about 2 meV, on average.", "The bands have a gap of 1.39 eV, against a gap of 1.06 eV in r²SCAN with spin–orbit coupling.", "Within 0.3 eV of their top, the valence bands have maxima at Γ (one valley) and at Γ (one valley, 0.08 eV lower).", "The sums count the calculated bands' states within 1.2 eV of the band edges, with BoltzTraP2's limit on the Fermi function's argument (fd._FD_XMAX) set to 60. For the second set, our script finds the mean squared velocity at each energy in bins of 0.005 meV, on up to eight randomly shifted k-meshes.", "BoltzTraP2 interpolated the bands from 344 k-points that symmetry leaves distinct, and misses further points near the edges by about 1 meV. The crystal's lattice planes lie up to 10.6 Å apart, so each k-point near a band edge was put on a line of 12 across the zone, at right angles to those planes. As a check, the sums were repeated with lines of half as many, and with a Fourier series that is smoother from one line to the next, each time with other random shifts. That changes the given tables of Seebeck coefficients and conductivities by 3% or less, with a coefficient's size taken as at least 86 μV/K and at most 500.", "The undoped values hang on the gap, and the coefficient above all on the assumption that electrons and holes have the same relaxation time. At 600 K the two sets disagree even in its sign, so the bands alone don't settle it. At 600 and 900 K they hold only for a perfect crystal, since a real one's defects can outnumber so few carriers. At 300 K so few carriers cross the gap that they aren't given.", "The values without an axis are for grains of all orientations side by side. It can conduct under 5% as well along c as it does at best, so the coefficient there is of little use, and a few carriers of the other sign can set it."]}, "run_times": {"this_property": ["r²SCAN single point, 2 runs (12 atoms): 13 s (48 k-points) and 17 s (120 k-points) on 4 vCPUs (AMD EPYC).", "r²SCAN single point with band energies (12 atoms, 48 k-points, bands at 52 k-points): 10 s on 16 vCPUs (AMD EPYC).", "r²SCAN single point with band energies (12 atoms, 48 k-points, bands at 13 k-points): 12 s on 4 vCPUs (AMD EPYC).", "r²SCAN+SOC single point with band energies, 6 runs (12 atoms, 48 k-points): from 17 s (bands at 6 k-points) to 47 s (bands at 80 k-points) on 16 vCPUs (Intel Xeon), summing to 2.8 min.", "Gaussian-process model of a hybrid's correction to the bands, 3 runs: 1 s each on 4 vCPUs (Intel Xeon), summing to 3 s.", "HSE06+SOC single point with band energies, 2 runs (12 atoms, 12 k-points, light settings): 3.3 min (bands at 12 k-points) and 3.4 min (bands at 18 k-points) on 16 vCPUs (Intel Xeon).", "r²SCAN+SOC single point with band energies, 2 runs (12 atoms, 48 k-points, bands at 96 k-points): 82 to 88 s each on 16 vCPUs (Intel Xeon).", "BoltzTraP2, band interpolation and Boltzmann transport, 3 runs (12 atoms, 9 bands): from 13 s to 16 s (both of those: 344 irreducible k-points) on 4 vCPUs (Intel Xeon), summing to 43 s.", "BoltzTraP2, band interpolation and search for valleys (12 atoms, 9 bands, 158 irreducible k-points): 5 s on 4 vCPUs (Intel Xeon).", "Together these used 3.4 vCPU-hours."]}}